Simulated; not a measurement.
{"formula": "TiAg3Au6", "space_group": "P2_1/m", "property": "Bader charges", "method": {"name": "r²SCAN, with Bader's analysis of the density", "program": "our DFT code", "known_error": "In our tests on over 100 crystals, our DFT code's and VASP's mean charges of an element differed by 0.01 e in the median, and by about 0.3 e at most, in perchlorates, where our DFT code's match a calculation with all the electrons."}, "notes": ["Sites are numbered by element in the order of the structure's list, and are given only where an element's atoms differ by 0.05 e or more.", "A Bader charge is not an oxidation state: in a salt it's usually smaller, and in an alloy it also counts how the atoms share the space.", "Our own script averages the atoms' charges, and gives any maximum of the density on a bond between two like atoms of a non-metal or metalloid to those atoms.", "Electrons between the atoms, as in an electride, count as an atom's unless the density has a maximum there.", "The values leave out spin–orbit coupling.", "The remaining notes are on the crystal's structure and ground state.", "r²SCAN can give a metal moments that are too large, or that the real one lacks, and can choose the wrong order."], "caution": "The crystal's structure or ground state is in some doubt; see the notes after the results.", "values": {"mean_charges_e": {"Ti": 1.49, "Ag": 0.21, "Au": -0.35}, "charges_of_unlike_sites_e": {"Ag1": 0.24, "Ag2": 0.19, "Ag3": 0.2, "Au1": -0.56, "Au2": -0.28, "Au3": -0.2, "Au4": -0.56, "Au5": -0.25, "Au6": -0.27}, "mean_basin_volumes_Å3": {"Ti": 10.3, "Ag": 15.9, "Au": 19.2}}, "structure": {"cell": {"a": 9.059, "b": 4.133, "c": 9.259, "beta": 91.53}, "sites": [["Ti", "2e", 0.0529, 0.25, 0.3952], ["Ag", "2e", 0.2507, 0.25, 0.993], ["Ag", "2e", 0.4506, 0.25, 0.5991], ["Ag", "2e", 0.6522, 0.25, 0.2032], ["Au", "2e", 0.1398, 0.25, 0.69], ["Au", "2e", 0.3496, 0.25, 0.3], ["Au", "2e", 0.5488, 0.25, 0.9003], ["Au", "2e", 0.7623, 0.25, 0.5034], ["Au", "2e", 0.8478, 0.25, 0.8021], ["Au", "2e", 0.9531, 0.25, 0.1038]], "relaxed_in": "r²SCAN", "starting_structure": "a calculated one from the Alexandria database"}, "ground_state": {"method": "r²SCAN", "program": "our DFT code", "energy_above_hull_meV_per_atom": 38, "magnetic_order": "antiferromagnetic", "kind_of_order_is_decided_in_this_method": false}, "notes_on_the_results": {"notes": ["The remaining notes are on the crystal's structure and ground state.", "The magnetic order is undecided, since the lowest states are too close to rank with confidence."]}, "run_times": {"this_property": ["Our DFT code, r²SCAN single point with Bader charges (40 atoms, 126 k-points, spin-polarised): 7.7 min on 16 vCPUs (Intel Xeon)."]}}